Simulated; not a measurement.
{"formula": "SrCrRuP2", "space_group": "I-4m2", "property": "magnetic moments under pressure", "method": {"name": "r²SCAN, from cells of slightly less and more volume with the shape and atoms relaxed, at 0 K", "program": "dft", "known_error": "In our tests of r²SCAN on three strongly magnetic metals, the net moment's fall with pressure was within 12% of the measured one in two of them, but three times too small in YFe₂, and in 29 crystals whose d ln m/d ln V was 1 or more, another meta-GGA found no magnetic order in half, and typically differed by a factor of two in the rest."}, "notes": ["The remaining notes are on the crystal's structure and ground state.", "r²SCAN can give a metal moments that are too large, or that the real one lacks, and can choose the wrong order."], "values": {"log_moment_slope_with_log_volume": 0.57, "hydrostatic_bulk_modulus_GPa": 76.2}, "structure": {"cell": {"a": 3.985, "c": 11.664}, "sites": [["Sr", "2a", 0, 0, 0], ["Cr", "2c", 0, 0.5, 0.25], ["Ru", "2d", 0, 0.5, 0.75], ["P", "4e", 0, 0, 0.3547]], "relaxed_in": "r²SCAN", "starting_structure": "a calculated one from the Alexandria database"}, "ground_state": {"method": "r²SCAN", "program": "dft", "energy_above_hull_meV_per_atom": 0, "magnetic_order": "antiferromagnetic"}, "notes_on_the_results": {"notes": ["With 2% less and more volume (steps of 0.02 in ln V), and the shape and atoms relaxed, in the same magnetic order, the pressure changes by +1.58 and −1.47 GPa, which is a bulk modulus of 76.2 GPa. Each 1% of volume changes a by 0.19% and c by 0.62%.", "The integral of the spin density's size, which is 0.71 μB per atom, changes by −1.15% when squeezed and by +1.13% when stretched, so d ln m/d ln V is 0.57."]}, "run_times": {"this_property": ["r²SCAN relaxation in a fixed cell, 5 runs (10 atoms, 486 k-points, spin-polarised): from 6 s (1 step) to 25 s (3 steps) on 16 vCPUs, summing to 76 s."]}}